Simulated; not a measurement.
{"formula": "Rb2PuSe3", "space_group": "C2/m", "property": "a calculation that gave no result", "of": {"calculation": "harmonic phonons", "settings": {"functional": "r2SCAN", "listed": true}}, "method": {"name": "harmonic phonons, for the crystal as relaxed in r²SCAN+rVV10", "program": "dft"}, "notes": ["The remaining notes are on the crystal's structure and ground state.", "A partly filled 5f shell has several states in r²SCAN, and a calculation can end in one that is up to 0.1 eV per atom above the lowest, with another gap and another ranking of the magnetic orders.", "r²SCAN puts the filled 5f levels of plutonium too high and the empty ones too low, so the real gap may be much wider than r²SCAN's.", "The ground state's two gaps alone don't show whether spin–orbit coupling has inverted the bands.", "With spin–orbit coupling a gap in r²SCAN+rVV10 is usually too narrow, unless the bands are inverted, so it needn't be nearer the real one than the gap without.", "r²SCAN+rVV10 can choose the wrong magnetic order, or give one to a crystal that really has none."], "caution": "The crystal's structure or ground state is in some doubt; see the notes after the results.", "structure": {"cell": {"a": 7.612, "b": 13.293, "c": 8.248, "beta": 108.5}, "sites": [["Rb", "2a", 0, 0, 0], ["Rb", "2d", 0, 0.5, 0.5], ["Rb", "4g", 0, 0.3498, 0], ["Pu", "4h", 0, 0.168, 0.5], ["Se", "4i", 0.1873, 0, 0.6964], ["Se", "8j", 0.2404, 0.191, 0.2964]], "relaxed_in": "r²SCAN+rVV10", "starting_structure": "a calculated one from the Alexandria database"}, "ground_state": {"method": "r²SCAN+rVV10", "program": "dft", "energy_above_hull_meV_per_atom": 6, "magnetic_order": "ferromagnetic", "kind_of_order_is_decided_in_this_method": false}, "notes_on_the_results": {"notes": ["It was stopped before it finished.", "The remaining notes are on the crystal's structure and ground state.", "The ground state's moments on plutonium are the spins alone, without the orbital moments that spin–orbit coupling brings. The real moments on plutonium, and their order, may be quite different, or they may vanish.", "The magnetic order is undecided, since the states that were compared may fill their orbitals differently."]}, "run_times": {"this_calculation": ["r²SCAN+rVV10 single point, with its SCF unconverged, 113 runs (spin-polarised): from 13 min (12 atoms, 192 k-points) to 1.9 h (24 atoms, 96 k-points) on 16 vCPUs, summing to 101 h.", "r²SCAN+rVV10 single point, 2 runs (12 atoms, 192 k-points, spin-polarised): 15 to 17 min each on 16 vCPUs (Intel Xeon).", "r²SCAN+rVV10 single point (12 atoms, 192 k-points, spin-polarised): 26 min on 32 vCPUs (Intel Xeon).", "PBEsol+U single point, 2 runs (12 atoms, 3×3×3 k-mesh, spin-polarised): 56 s to 21 min each on 4 vCPUs (Intel Xeon).", "PBEsol+U single point (12 atoms, 240 k-points, spin-polarised): 1.7 min on 16 vCPUs (Intel Xeon).", "PBEsol+U search for the lowest filling of the orbitals (12 atoms, 8 k-points, spin-polarised, light settings): 2.7 min on 16 vCPUs (Intel Xeon).", "PBEsol+U relaxation (12 atoms, 100 k-points, spin-polarised, 6 steps): 2.8 min on 16 vCPUs (Intel Xeon).", "Together these used 1635 vCPU-hours."]}}